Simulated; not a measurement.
{"formula": "Na2NpPuCl8", "space_group": "P2/m", "property": "a calculation that gave no result", "of": {"calculation": "an absorption spectrum", "settings": {"gap": "HSE06", "wavelength": 589, "thickness": 500}}, "method": {"name": "an absorption spectrum, for the crystal as relaxed in r²SCAN+rVV10", "program": "dft"}, "notes": ["The remaining notes are on the crystal's structure and ground state.", "A partly filled 5f shell has several states in r²SCAN, and a calculation can end in one that is up to 0.1 eV per atom above the lowest, with another gap and another ranking of the magnetic orders.", "The ground state's moments on neptunium and plutonium are the spins alone, without the orbital moments that spin–orbit coupling brings. The real moments on neptunium and plutonium, and their order, may be quite different, or they may vanish.", "With moments on an open 5f shell, the gap in r²SCAN+rVV10 was typically one to two thirds of HSE06's in our tests, both without spin–orbit coupling, which may narrow them.", "r²SCAN+rVV10 can choose the wrong magnetic order, or give one to a crystal that really has none."], "caution": "The crystal's structure or ground state is in some doubt; see the notes after the results.", "structure": {"cell": {"a": 6.231, "b": 8.491, "c": 6.393, "beta": 91.64}, "sites": [["Na", "2i", 0, 0.2507, 0], ["Np", "1g", 0.5, 0, 0.5], ["Pu", "1h", 0.5, 0.5, 0.5], ["Cl", "2m", 0.2381, 0, 0.1568], ["Cl", "2n", 0.2387, 0.5, 0.1625], ["Cl", "4o", 0.2673, 0.2508, 0.6545]], "relaxed_in": "r²SCAN+rVV10", "starting_structure": "a calculated one from the Alexandria database"}, "ground_state": {"method": "r²SCAN+rVV10", "program": "dft", "energy_above_hull_meV_per_atom": 75, "magnetic_order": "ferromagnetic", "kind_of_order_is_decided_in_this_method": false}, "notes_on_the_results": {"notes": ["The electrons settled in another state when the spectrum was calculated.", "The remaining notes are on the crystal's structure and ground state.", "The magnetic order is undecided, since the runs disagree on how the lowest states rank.", "The magnetic order is in doubt, since the runs that ranked the orders may have filled the orbitals differently."]}, "run_times": {"this_calculation": ["r²SCAN+rVV10 single point with independent-particle optics (12 atoms, 108 k-points, 85 empty bands, k·p interpolation between the k-points, spin-polarised): 11 min on 16 vCPUs (Intel Xeon)."]}}